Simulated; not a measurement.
{"formula": "Y2NiRh", "space_group": "P2_1/m", "property": "plasma frequency and Fermi velocity", "method": {"name": "r²SCAN", "program": "The DFT code and BoltzTraP2 26.3.1", "known_error": "In our tests on 28 metals, its plasma frequencies missed the measured ones by 13% in the median and were mostly too high, most of all in the magnets Fe and FeSn, at 1.7 and 2.6 times the measured."}, "notes": ["BoltzTraP2 interpolated the bands from 935 irreducible k-points. The sums over the Fermi surface are at 300 K, without spin–orbit coupling. The plasma frequency is Drude's, unscreened. All electrons are taken to have one mean free path λ, which isn't calculated. Correlations that make electrons heavier are left out."], "values": {"plasma_frequency_eV": 3.8, "rms_fermi_velocity_1e5_m_per_s": 4.43, "resistivity_times_mean_free_path_1e-16_ohm_m2": 16.2, "lowest_plasma_frequency_eV": 3.16, "highest_plasma_frequency_eV": 4.11, "resistivity_times_mean_free_path_along_best_axis_1e-16_ohm_m2": 14.1, "resistivity_times_mean_free_path_along_worst_axis_1e-16_ohm_m2": 22.6}, "structure": {"cell": {"a": 5.651, "b": 4.042, "c": 7.698, "beta": 109.95}, "sites": [["Y", "2e", 0.216, 0.25, 0.428], ["Y", "2e", 0.2167, 0.25, 0.9303], ["Ni", "2e", 0.6494, 0.25, 0.7889], ["Rh", "2e", 0.6513, 0.25, 0.2864]], "relaxed_in": "r²SCAN", "starting_structure": "a calculated one from the Alexandria database"}, "ground_state": {"method": "r²SCAN", "program": "dft", "energy_above_hull_meV_per_atom": 10, "magnetic_order": "none"}, "notes_on_the_results": {"notes": ["The plasma frequency is 4.11 eV along b, 4.06 along c and 3.16 normal to the bc plane, with a root mean square of 3.80. On their own k-mesh, these sums have 0.58 states per eV and atom at the Fermi level.", "The resistivity times λ is 14.1 × 10⁻¹⁶ Ω m² along b, 14.3 along c and 22.6 normal to the bc plane, with a harmonic mean of 16.2."]}, "run_times": {"this_property": ["r²SCAN single point with band energies, 5 runs (8 atoms, 270 k-points): from 9 s (bands at 143 k-points) to 19 s (bands at 935 k-points) on 16 vCPUs (AMD EPYC), summing to 65 s.", "BoltzTraP2, band interpolation and Boltzmann transport, 3 runs (8 atoms, 5 bands): from 5 s (143 irreducible k-points) to 7 s (935 irreducible k-points) on 4 vCPUs (AMD EPYC), summing to 17 s.", "Together these used 18 vCPU-minutes."]}}